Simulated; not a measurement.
{"formula": "Hf4ZnGe", "space_group": "P4/mcc", "property": "orbital make-up of the electronic states", "method": {"name": "r²SCAN, with Löwdin's projections of the states", "program": "our DFT code", "known_error": "In our tests on 61 crystals, our DFT code and VASP agreed within 0.05 eV on a centre and 1 point on a share nine times in ten, but another choice of orbitals often changes a share by 10 to 60% of itself, and typically moves a centre by 0.1 eV, or by 0.3 for an early metal's d and 0.7 for a metal's p."}, "notes": ["Our DFT code projects the states on free atoms' orbitals, made orthogonal by Löwdin's method, and our own script averages over energy, so counts and shares are approximate.", "A shell's centre is the mean energy of the middle 80% of its filled states, over all its element's atoms, and its marks are the means around their 10% and 90% points. Its count includes its share of the bonds, so a formally empty shell has one too.", "In our tests against measurement (in arXiv:1505.05245 and arXiv:2007.11150), r²SCAN put the d states of Zn and Cd 1.6 to 3.2 eV too high.", "Energies are from the Fermi level, and states are counted down to −17 eV. A shell may have gaps between its marks, so its centre is a mean and needn't be a level. Weight in a distant band can pull a mark far out, and the centre too.", "Densities of states are of both spins, and are converged to about 5%, except beside narrow peaks and in dips. Those at the Fermi level are averaged over about 0.1 eV, so beside a steep edge they take in its tail.", "The rest of the states lies in shells that aren't named, such as most elements' outer s, or in no orbital, as between the atoms. Most metals' empty p shells aren't projected on, so their neighbours' counts and shares take in part of that weight.", "These states are calculated without spin–orbit coupling, which would split Hf 5d."], "structure": {"cell": {"a": 6.647, "c": 5.237}, "sites": [["Hf", "8m", 0.154, 0.3469, 0], ["Zn", "2a", 0, 0, 0.25], ["Ge", "2c", 0.5, 0.5, 0.25]], "relaxed_in": "r²SCAN", "starting_structure": "a calculated one from the Alexandria database"}, "values": {"filled_shells": {"Hf 5d": {"electrons_per_atom": 3.1, "centre_eV": -1.44, "lower_mark_eV": -4.7, "upper_mark_eV": -0.2}, "Zn 3d": {"electrons_per_atom": 9.9, "centre_eV": -7.19, "lower_mark_eV": -7.5, "upper_mark_eV": -6.9}, "Ge 4s": {"electrons_per_atom": 1.3, "centre_eV": -9.09, "lower_mark_eV": -11.2, "upper_mark_eV": -3.9}, "Ge 4p": {"electrons_per_atom": 3.1, "centre_eV": -3.26, "lower_mark_eV": -6.9, "upper_mark_eV": -1.1}}, "states_at_the_fermi_level_per_eV_per_atom": 0.87, "mean_states_per_eV_per_atom_in_ranges_from_the_fermi_level": {"−1.5 to 0 eV": 1.08, "−0.3 to 0 eV": 1.13, "0 to 0.3 eV": 0.74, "0 to 1.5 eV": 0.51}, "shares_at_the_fermi_level_percent": {"Hf 5d": 80, "Ge 4p": 4, "Ge 4s": 1, "Zn 3d": 1, "the rest": 15}, "states_at_the_fermi_level_per_eV_per_atom_of_its_element": {"Hf 5d": 1.04, "Zn 3d": 0.026, "Ge 4s": 0.027, "Ge 4p": 0.19}}, "ground_state": {"method": "r²SCAN", "program": "our DFT code", "energy_above_hull_meV_per_atom": 41, "magnetic_order": "none"}, "notes_on_the_results": {"notes": ["Within 1.5 eV of the Fermi level the density of states, per eV and atom and averaged over about 0.1 eV, is highest (1.27) at −0.25 eV. It stays above half of that from −1.63 to +0.23 eV, which reaches beyond those 1.5 eV. Within 1.5 eV of the Fermi level it is lowest (0.35) at +0.45 eV."]}, "run_times": {"this_property": ["Our DFT code, r²SCAN single point with density of states (12 atoms, 252 k-points, 1,300-point k-mesh for the density of states): 76 s on 16 vCPUs (Intel Xeon)."]}}